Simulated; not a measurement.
{"formula": "Cs3Bi3NpSe8", "space_group": "R-3m", "property": "band gap", "method": {"name": "HSE06, without phonons or spin–orbit coupling", "program": "dft", "known_error": "We have no test on such magnets, and in our tests on four magnetic dioxides of actinides HSE06 missed the measured gap by 0.3 eV on average."}, "notes": ["Whether the gap is direct is judged in the zone of the magnetic cell, which is twice as large as the crystal's primitive cell and folds its bands.", "Spin–orbit coupling, which is left out, may narrow this gap.", "In our tests on 266 insulators with bismuth, it took 0.45 eV off the gap in the median, and up to 1.7.", "HSE06 with spin–orbit coupling isn't set up here for magnets.", "The remaining notes are on the crystal's structure and ground state.", "A partly filled 5f shell has several states in r²SCAN, and a calculation can end in one that is up to 0.1 eV per atom above the lowest, with another gap and another ranking of the magnetic orders.", "The ground state's moments on neptunium are the spins alone, without the orbital moments that spin–orbit coupling brings. The real moments on neptunium, and their order, may be quite different, or they may vanish.", "r²SCAN puts the filled 5f levels of neptunium too high and the empty ones too low, so the real gap may be much wider than r²SCAN's.", "The ground state's band edges weren't searched for again with spin–orbit coupling, so its gap with that may be too wide. The ground state's two gaps alone don't show whether spin–orbit coupling has inverted the bands.", "r²SCAN+rVV10 can choose the wrong magnetic order, or give one to a crystal that really has none."], "caution": "The crystal's structure or ground state is in some doubt; see the notes after the results.", "structure": {"cell": {"a": 8.47, "c": 25.495}, "sites": [["Cs", "9d", 0.5, 0, 0.5], ["Bi", "9e", 0.5, 0, 0], ["Np", "3a", 0, 0, 0], ["Se", "6c", 0, 0, 0.2688], ["Se", "18h", 0.161, 0.839, 0.0623]], "relaxed_in": "r²SCAN+rVV10", "starting_structure": "a calculated one from the Alexandria database"}, "values": {"band_gap_eV": 1.93, "gap_type": "indirect", "least_direct_gap_eV": 2.01, "band_gap_with_spin_orbit_eV": null}, "ground_state": {"method": "r²SCAN+rVV10", "program": "dft", "energy_above_hull_meV_per_atom": 0, "band_gap_eV": 1.25, "band_gap_with_spin_orbit_eV": 0.96, "magnetic_order": "antiferromagnetic", "kind_of_order_is_decided_in_this_method": false}, "notes_on_the_results": {"notes": ["The remaining notes are on the crystal's structure and ground state.", "The magnetic order is undecided, since the orders that were compared may have ended in different structures or states."]}, "run_times": {"this_property": ["HSE06 single point with band energies, 2 runs (30 atoms, 6 k-points, bands at 7 k-points, spin-polarised): 15 to 31 min each on 32 vCPUs (Intel Xeon).", "PBEsol+U single point, 2 runs (30 atoms, 4 k-points, spin-polarised): 52 s to 1.7 min each on 4 vCPUs (Intel Xeon).", "PBEsol+U search for the lowest filling of the orbitals (30 atoms, 4 k-points, spin-polarised, light settings): 8.4 min on 16 vCPUs (Intel Xeon).", "Together these used 27 vCPU-hours."]}}